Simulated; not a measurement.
{"formula": "CaSe", "space_group": "R3m", "property": "relaxed structure and formation energy", "method": {"name": "r²SCAN+rVV10", "program": "dft"}, "notes": ["A learned potential took the relaxation's first steps, and DFT finished it. No distortion of lower symmetry was looked for, except any that an order of spins or orbitals brings, so the crystal may be unstable against one.", "The hull is built from a list of measured and predicted phases of these elements, in the same method. Most of those were relaxed by a learned potential and then loosely by DFT, which in a few left the potential's cell as it was.", "A label such as Ca1 counts that element's sites, in the structure's order.", "The formation energy is relative to fcc Ca and trigonal Se.", "The gap in r²SCAN+rVV10 is typically 20 to 30% too narrow, by our tests."], "structure": {"cell": {"a": 4.1, "c": 21.521}, "sites": [["Ca", "3a", 0, 0, 0], ["Ca", "3a", 0, 0, 0.1693], ["Se", "3a", 0, 0, 0.4161], ["Se", "3a", 0, 0, 0.5863]], "relaxed_in": "r²SCAN+rVV10", "before_relaxation": {"source": "a calculated one from the Alexandria database", "space_group": "R3m", "cell": {"a": 4.142, "c": 21.684}, "sites": [["Ca", "3a", 0, 0, 0], ["Ca", "3a", 0, 0, 0.1693], ["Se", "3a", 0, 0, 0.4163], ["Se", "3a", 0, 0, 0.5861]]}}, "values": {"formation_energy_eV_per_atom": -2.227, "energy_above_hull_meV_per_atom": 110, "cohesive_energy_eV_per_atom": 4.69, "band_gap_eV": 2.57, "gap_is_direct": false, "least_direct_gap_eV": 3.27, "density_g_per_cm3": 3.79, "volume_Å3_per_atom": 26.11, "magnetic_order": "none", "dimensions_of_bonding": 3, "is_polar": true, "nearest_neighbours_Å": {"Ca–Se": 2.93}, "neighbours": {"Ca1": "6 Se (3 at 2.93 and 3 at 2.96 Å) [CaSe₆ octahedron]", "Ca2": "6 Se (3 at 2.97 and 3 at 3.01 Å) [CaSe₆ trigonal prism]", "Se1": "6 Ca (3 at 2.96 and 3 at 3.01 Å)", "Se2": "6 Ca (3 at 2.93 and 3 at 2.97 Å)"}, "shortest_distances_of_other_pairs_Å": {"Ca–Ca": 3.64}, "lowest_mixture_of_other_formulas": [{"formula": "Ca6Se5", "space_group": "C2/m", "share_of_atoms": 0.786, "formation_energy_eV_per_atom": -2.075, "structure_is_from": "Alexandria"}, {"formula": "CaSe2", "space_group": "Pa-3", "share_of_atoms": 0.214, "formation_energy_eV_per_atom": -1.46, "structure_is_by_analogy": true}], "energy_above_that_mixture_meV_per_atom": -284}, "measured": ["Measured on CaSe (Fm-3m): band gap 3.85 eV.", "Measured on CaSe (NaCl type, Fm-3m): band gap 3.85 eV (single crystal, 2 K, indirect, X conduction band to Gamma valence band).", "Measured on CaSe (phase not stated): band gap 3.85 eV (2 K, indirect, X-Γ).", "Measured on CaSe (Fm-3m): cohesive energy 185 kcal/mol, or 4.01 eV per atom (six-coordinate structure).", "Measured on CaSe (Fm-3m): cohesive energy 185 kcal/mol (six-coordinate structure).", "Measured on CaSe (Fm-3m): cohesive energy 776 kJ/mol, or 4.02 eV per atom (heats of formation).", "Measured on CaSe (Fm-3m): density 3.82 g/cm³.", "Measured on CaSe (Fm-3m): formation enthalpy -88 kcal/mol (298 K).", "Measured on CaSe (Fm-3m): formation enthalpy -88 kcal/mol, or -1.91 eV/atom (298 K).", "Measured on CaSe (B1, Fm-3m): formation enthalpy -368.2 kJ/mol (298.15 K).", "Measured on CaSe (Fm-3m): smallest direct gap 4.9 eV.", "Measured on CaSe (NaCl structure, Fm-3m): smallest direct gap 4.9 eV (2 K, at X)."], "notes_on_the_results": {"notes": ["Through its 6 Se, each Ca shares a face with 1 Ca, edges with 9 Ca, and corners with 9 Ca (Ca–Se–Ca 133 to 179°).", "The crystal lies 110 meV per atom above another structure of this formula, a measured one (COD 9008607) in space group Fm-3m. That structure has a formation energy of −2.337 eV per atom and 25.8 Å³ per atom, and is listed with 2 atoms in its primitive cell. On its own mesh of k-points, that structure's gap is 2.5 eV in r²SCAN+rVV10.", "No moments survive from a start with parallel spins.", "The band gap is indirect, from Γ to the zone-boundary point k = (0, 0.5, 1). The least direct gap lies at Γ. Here k is in the reciprocal axes of the conventional cell."], "on_the_method": {"known_error": "On compounds with a large volume per atom in our tests, it missed measured formation enthalpies by 0.06 eV per atom and volumes by 1.7% on average. Its competing phases and elements may have used any of our builds. Put on one zero, their energies agreed within 0.13 meV per atom in nine of ten, but about one magnetic run in fifty ended in another state."}}, "run_times": {"relaxation_and_ground_state": ["The learned potential PET-MAD, first guess at the structure, which DFT may not use (4 atoms): 16 s on 4 vCPUs (AMD EPYC).", "r²SCAN+rVV10 single point, 2 runs (4 atoms): 8 s (392 k-points) and 10 s (108 k-points, spin-polarised) on 4 vCPUs (Intel Xeon).", "r²SCAN+rVV10 relaxation (4 atoms, 108 k-points, 4 steps): 7 s on 4 vCPUs (Intel Xeon).", "r²SCAN+rVV10 single point with band energies, 2 runs (4 atoms, 108 k-points): 8 s (bands at 8 k-points) and 12 s (bands at 68 k-points) on 4 vCPUs (Intel Xeon).", "Together these used 4.1 vCPU-minutes."]}}